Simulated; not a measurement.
{"formula": "InSiSe3", "space_group": "C2/m", "property": "spin–orbit splittings at the band edges", "method": {"name": "r²SCAN with spin–orbit coupling", "program": "dft", "known_error": "In our tests on 11 semiconductors with no atom heavier than tellurium, r²SCAN's split-off energies were typically 5% under the measured ones (in Carrier and Wei, arXiv:cond-mat/0403409), while its gaps are usually too narrow, and its spin splittings have had only one test against measurement (Sakano et al., arXiv:1205.3005)."}, "notes": ["The bands, and so the gap, were made self-consistent with spin–orbit coupling, with no atom moved.", "The crystal has an inversion, which with time reversal keeps every level twofold, so no band's spins are split.", "Coordinates of k are in the reciprocal axes of the conventional cell."], "caution": "The crystal's structure or ground state is in some doubt; see the notes after the results.", "structure": {"cell": {"a": 13.063, "b": 3.724, "c": 10.424, "beta": 91.78}, "sites": [["In", "4i", 0.0912, 0, 0.4362], ["Si", "4i", 0.403, 0, 0.2054], ["Se", "4i", 0.1432, 0, 0.9197], ["Se", "4i", 0.3118, 0, 0.3888], ["Se", "4i", 0.4239, 0, 0.7574]], "relaxed_in": "r²SCAN+rVV10", "starting_structure": "a calculated one from the Alexandria database"}, "values": {"r²SCAN_gap_without_the_coupling_eV": 0.94, "r²SCAN_gap_with_the_coupling_eV": 0.93, "valence_top_at": "near k = (0.01, 0.15, 0)", "conduction_bottom_at": "near k = (0.54, 0, −0.23)", "valence_spin_splitting_meV": 0, "valence_spin_splitting_coefficient_α_eV_Å": 0, "conduction_spin_splitting_meV": 0, "conduction_spin_splitting_coefficient_α_eV_Å": 0}, "ground_state": {"method": "r²SCAN+rVV10", "program": "dft", "energy_above_hull_meV_per_atom": 112, "magnetic_order": "none"}, "notes_on_the_results": {"notes": ["Without the coupling, neither edge is a threefold level that lies clear of the other bands, so no split-off energy is given.", "The remaining notes are on the crystal's structure and ground state.", "The crystal lies 112 meV per atom above another structure of this formula, one built by analogy with a form of InSiTe₃, in space group P-31m.", "At its size, the gap in r²SCAN+rVV10 is typically 20 to 40% too narrow, by our tests, and can be under half the real one."]}, "run_times": {"this_property": ["r²SCAN single point, 2 runs (10 atoms): 14 s (40 k-points) and 23 s (160 k-points) on 4 vCPUs (AMD EPYC).", "r²SCAN single point with band energies (10 atoms, 40 k-points, bands at 100 k-points): 13 s on 16 vCPUs (AMD EPYC).", "r²SCAN single point with band energies, 2 runs (10 atoms, 40 k-points): 21 s (bands at 54 k-points) and 25 s (bands at 50 k-points) on 4 vCPUs (AMD EPYC).", "r²SCAN+SOC single point with band energies (10 atoms, 40 k-points, with a search for the band edges over many further k-points): 25 s on 16 vCPUs (AMD EPYC).", "Together these used 16 vCPU-minutes."]}}